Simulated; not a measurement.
{"formula": "YCu6O8Cl", "space_group": "Fm-3m", "property": "electric field gradients and quadrupole couplings", "method": {"name": "r²SCAN", "program": "dft", "known_error": "In our tests on 74 crystals, none a known magnet or with a U, 83 quadrupole couplings lay typically 10% from the measured ones, but small ones can be far off, and in four salts with nearly degenerate d orbitals Fe's Mössbauer splittings were mostly 1.6 to 3 times too large."}, "notes": ["The gradients are for atoms at rest. Vzz is the tensor's principal value of largest size. A coupling is the size of eQVzz/h, for the isotope's tabulated quadrupole moment Q (Stone, IAEA, INDC(NDS)-0833, 2021).", "The remaining notes are on the crystal's structure and ground state.", "Without a U, r²SCAN can turn an insulating oxide or halide with moments into a metal.", "r²SCAN can give a metal moments that are too large, or that the real one lacks, and can choose the wrong order."], "caution": "Some of these results are doubtful; see the notes after them.", "structure": {"cell": {"a": 9.177}, "sites": [["Y", "4a", 0, 0, 0], ["Cu", "24d", 0, 0.25, 0.25], ["Cl", "4b", 0.5, 0.5, 0.5], ["O", "32f", 0.1446, 0.1446, 0.1446]], "relaxed_in": "r²SCAN", "starting_structure": "a calculated one from the Materials Project"}, "values": {"sites": {"Y": {"Vzz_1e21_V_per_m2": 0.98, "asymmetry": 0.83}, "Cu": {"Vzz_1e21_V_per_m2": -6.76, "asymmetry": 0.15, "Vzz_axis": "along ⟨110⟩", "isotope": "63Cu", "quadrupole_coupling_size_MHz": 35.9, "highest_NQR_line_MHz": 18.0}, "Cl": {"Vzz_1e21_V_per_m2": 0.43, "asymmetry": 0.89, "isotope": "35Cl", "quadrupole_coupling_size_MHz": 0.845, "highest_NQR_line_MHz": 0.474}, "O": {"Vzz_1e21_V_per_m2": -12.4, "asymmetry": 0.26, "isotope": "17O", "quadrupole_coupling_size_MHz": 7.68, "highest_NQR_line_MHz": 2.27}}}, "ground_state": {"method": "r²SCAN", "program": "dft", "energy_above_hull_meV_per_atom": 0, "magnetic_order": "ferrimagnetic"}, "notes_on_the_results": {"notes": ["Among the atoms of Cu, Vzz lies along 6 different directions.", "By Löwdin's projections, Cu's d orbitals hold 9.25 electrons, and dxy + dx²−y² − (dxz + dyz)/2 − dz² is −0.58, with z along the axis of Vzz. These counts move charge from anions to cations, so they compare only between sites with like neighbours, and to about 0.03 electron. A positive imbalance makes Vzz more positive, but uneven p orbitals, which aren't counted, often outweigh it.", "At Y, Cl and O, a coarser mesh of k-points may change the gradient by up to a quarter, or by 0.04 × 10²¹ V/m² where it is small.", "The gradients are those of the magnetic state, whose order, uneven filling of the orbitals or slight distortion can give a site a gradient or an asymmetry that the structure's symmetry forbids. Where it makes a site's atoms differ, the largest is given. Vzz runs from −6.76 to −3.19 at Cu. An NQR line leaves out the hyperfine field of that order, which would split it.", "Where the asymmetry is near 1, Vzz's sign and axis say little.", "The remaining notes are on the crystal's structure and ground state.", "In its magnetic order, a distortion strains the crystal by up to 0.4% and shifts atoms by up to 0.03 Å, which is averaged out in the structure that is given."]}, "run_times": {"this_property": ["r²SCAN single point with electric field gradients, 2 runs (16 atoms, spin-polarised): 41 s (8×8×8 k-mesh) and 67 s (10×10×10 k-mesh) on 16 vCPUs (AMD EPYC).", "r²SCAN single point (16 atoms, 8×8×8 k-mesh, spin-polarised): 45 s on 16 vCPUs (AMD EPYC).", "Together these used 41 vCPU-minutes."]}}